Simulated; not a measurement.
{"formula": "Cs2Ni3Te4", "space_group": "Fmmm", "property": "spin–orbit splittings at the band edges", "method": {"name": "r²SCAN with spin–orbit coupling", "program": "dft", "known_error": "In our tests on 11 semiconductors with no atom heavier than tellurium, r²SCAN's split-off energies were typically 5% under the measured ones (in Carrier and Wei, arXiv:cond-mat/0403409), while its gaps are usually too narrow, and its spin splittings have had only one test against measurement (Sakano et al., arXiv:1205.3005)."}, "notes": ["The bands, and so the gap, were made self-consistent with spin–orbit coupling, with no atom moved.", "The crystal has an inversion, which with time reversal keeps every level twofold, so no band's spins are split.", "Coordinates of k are in the reciprocal axes of the conventional cell.", "The remaining notes are on the crystal's structure and ground state.", "Without spin–orbit coupling, a narrow gap in r²SCAN+rVV10 of a compound of Sb, Te, Hg or Tl can be too wide as well as too narrow."], "structure": {"cell": {"a": 6.599, "b": 11.396, "c": 14.622}, "sites": [["Cs", "8i", 0, 0, 0.3517], ["Ni", "4a", 0, 0, 0], ["Ni", "8e", 0.25, 0.25, 0], ["Te", "16m", 0, 0.1669, 0.1111]], "relaxed_in": "r²SCAN+rVV10", "starting_structure": "a calculated one from the Open Quantum Materials Database"}, "values": {"r²SCAN_gap_without_the_coupling_eV": 0.56, "r²SCAN_gap_with_the_coupling_eV": 0.55, "valence_top_at": "near k = (0.67, 0, 0)", "conduction_bottom_at": "near k = (0.42, 0, 1)", "valence_spin_splitting_meV": 0, "valence_spin_splitting_coefficient_α_eV_Å": 0, "conduction_spin_splitting_meV": 0, "conduction_spin_splitting_coefficient_α_eV_Å": 0}, "ground_state": {"method": "r²SCAN+rVV10", "program": "dft", "energy_above_hull_meV_per_atom": 26, "magnetic_order": "none"}, "notes_on_the_results": {"notes": ["Without the coupling, neither edge is a threefold level that lies clear of the other bands, so no split-off energy is given."]}, "run_times": {"this_property": ["r²SCAN single point, 2 runs (9 atoms): 8 s (32 k-points) and 24 s (189 k-points) on 4 vCPUs (Intel Xeon).", "r²SCAN single point with band energies (9 atoms, 96 k-points, bands at 89 k-points): 16 s on 16 vCPUs (Intel Xeon).", "r²SCAN single point with band energies, 3 runs (9 atoms, 96 k-points): from 29 s (bands at 35 k-points) to 38 s (bands at 10 k-points) on 4 vCPUs (Intel Xeon), summing to 1.7 min.", "r²SCAN+SOC single point with band energies (9 atoms, 63 k-points, with a search for the band edges over many further k-points): 16 s on 16 vCPUs (Intel Xeon).", "Together these used 17 vCPU-minutes."]}}